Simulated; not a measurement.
{"formula": "La3Rh7Cu2", "space_group": "R-3m", "property": "orbital make-up of the electronic states", "method": {"name": "r²SCAN, with Löwdin's projections of the states", "program": "our DFT code", "known_error": "In our tests on 61 crystals, our DFT code and VASP agreed within 0.05 eV on a centre and 1 point on a share nine times in ten, but another choice of orbitals often changes a share by 10 to 60% of itself, and typically moves a centre by 0.1 eV, or by 0.3 for an early metal's d and 0.7 for a metal's p."}, "notes": ["Our DFT code projects the states on free atoms' orbitals, made orthogonal by Löwdin's method, and our own script averages over energy, so counts and shares are approximate.", "A shell's centre is the mean energy of the middle 80% of its filled states, over all its element's atoms, and its marks are the means around their 10% and 90% points. Its count includes its share of the bonds, so a formally empty shell has one too.", "Energies are from the Fermi level, and states are counted down to −12 eV, or −17 for La 5d. A shell may have gaps between its marks, so its centre is a mean and needn't be a level. Weight in a distant band can pull a mark far out, and the centre too.", "Densities of states are of both spins, and are converged to about 5%, except beside narrow peaks and in dips. Those at the Fermi level are averaged over about 0.1 eV, so beside a steep edge they take in its tail.", "The rest of the states lies in shells that aren't named, such as most elements' outer s, or in no orbital, as between the atoms. Most metals' empty p shells aren't projected on, so their neighbours' counts and shares take in part of that weight.", "The d shell of La is wide enough to take in part of the neighbours' states, so its weight in the filled states and at the Fermi level can be too high.", "The f shell of La is empty in the free atom, so its count is mixed in from other states, and its weight in the filled states and at the Fermi level depends much on the projection."], "structure": {"cell": {"a": 5.356, "c": 25.53}, "sites": [["La", "3a", 0, 0, 0], ["La", "6c", 0, 0, 0.1392], ["Rh", "3b", 0, 0, 0.5], ["Rh", "18h", 0.1652, 0.8348, 0.2526], ["Cu", "6c", 0, 0, 0.3339]], "relaxed_in": "r²SCAN", "starting_structure": "a calculated one from the Alexandria database"}, "values": {"filled_shells": {"La 5d": {"electrons_per_atom": 2.2, "centre_eV": -2.59, "lower_mark_eV": -4.5, "upper_mark_eV": -0.8}, "La 4f": {"electrons_per_atom": 0.2, "centre_eV": -1.76, "lower_mark_eV": -3.7, "upper_mark_eV": -0.4}, "Rh 4d": {"electrons_per_atom": 8.3, "centre_eV": -2.31, "lower_mark_eV": -4.2, "upper_mark_eV": -0.6}, "Cu 3d": {"electrons_per_atom": 9.7, "centre_eV": -2.85, "lower_mark_eV": -4.0, "upper_mark_eV": -1.5}}, "states_at_the_fermi_level_per_eV_per_atom": 0.64, "mean_states_per_eV_per_atom_in_ranges_from_the_fermi_level": {"−1.5 to 0 eV": 1.37, "−0.3 to 0 eV": 0.87, "0 to 0.3 eV": 0.45, "0 to 1.5 eV": 0.55}, "shares_at_the_fermi_level_percent": {"Rh 4d": 74, "La 5d": 10, "Cu 3d": 7, "La 4f": 2, "the rest": 8}, "states_at_the_fermi_level_per_eV_per_atom_of_its_element": {"La 5d": 0.25, "La 4f": 0.041, "Rh 4d": 0.82, "Cu 3d": 0.26}}, "ground_state": {"method": "r²SCAN", "program": "our DFT code", "energy_above_hull_meV_per_atom": 0, "magnetic_order": "none"}, "notes_on_the_results": {"notes": ["Within 1.5 eV of the Fermi level the density of states, per eV and atom and averaged over about 0.1 eV, is highest (1.93) at −0.85 eV. Within 1.5 eV of the Fermi level it is lowest (0.36) at +0.25 eV."]}, "run_times": {"this_property": ["Our DFT code, r²SCAN single point with density of states (12 atoms, 8×8×8 k-mesh, 15×15×15 k-mesh for the density of states): 49 s on 16 vCPUs (AMD EPYC)."]}}